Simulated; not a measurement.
{"formula": "CaTa4O11", "space_group": "P6_322", "property": "barrier to an ion's migration", "of": {"ion": "O", "charge": -2, "mechanism": "vacancy", "path": "the easiest"}, "method": {"name": "r²SCAN in a supercell, on paths from nudged elastic bands in the learned potential PET-MAD", "program": "The DFT code, with UPET 0.3.1 and ASE 3.30 for the paths", "known_error": "For doubly charged ions in crystals without moments we have compared only four barriers with measurements, which plain r²SCAN missed by 0.1 to 0.3 eV, three of them too low."}, "notes": ["The barrier is the least energy, above the lowest form of one isolated vacancy, at which the hops that were found join into an endless path. The energy to make the vacancy, its binding to other defects, and zero-point motion are left out.", "The supercell has 96 atoms and repeats every 10.8 Å, with the crystal's lattice held. The vacancy is made by removing O²⁻, against a uniform background charge, so no polaron goes with it.", "The potential's own values and the hops' lengths come from structures that the learned potential PET-MAD relaxed and DFT didn't. The potential was trained on r²SCAN, and has no notion of charge.", "DFT starts each form from the potential's structure, and can relax it into another, so two forms with one energy in DFT may have become the same.", "Within one search, any second potential only recalculates the energies, with no atom moved, and its figures aren't given here.", "An element's sites are numbered in the order in which the structure lists them.", "Fixed settings of the search for hops, unless a run says otherwise: BFGS relaxes the defect's forms to 0.015 eV/Å or for 150 steps, whichever comes first. A band starts with 5 to 9 images between its ends, and has springs of 1 eV/Å² and the improved tangent. FIRE moves it to 0.3 eV/Å or for 25 steps, and then, with its top image climbing and looser limits for the others, to 0.04 eV/Å or for 80 steps. A band that passes a resting place is split there. A top image that hasn't settled is then moved on its own, by BFGS. A hop is given up if its ends relax to other places, if over 0.12 eV/Å is left on its top image, or if an atom jumps over 2.2 Å between images. In a larger cell BFGS relaxes each form and saddle to 0.01 eV/Å or for 110 steps, with a saddle kept from moving along its band. Any band still running 120 minutes into the search is stopped, and so is any relaxation at 180 minutes.", "Fixed settings of DFT's correction of a hop: it takes up to 10 quasi-Newton steps, which start from the potential's force constants and move no atom over 0.2 Å. They end once the next is predicted to change the energy by under 0.02 eV, or 0.06 after the last that is allowed, and that change is added. A saddle whose first forces reach 0.15 eV/Å (rms) is also tested by a step off it, if any step is left.", "The values leave out spin–orbit coupling.", "The remaining notes are on the crystal's structure and ground state.", "In a wide-gap oxide of Ti, V, Nb, Ta, Mo or W, the gap in r²SCAN is typically 0 to 15% below the measured edge of absorption, by our tests.", "With spin–orbit coupling a gap in r²SCAN is usually too narrow, so it needn't be nearer the real one than the gap without."], "caution": "Some of these results are doubtful; see the notes after them.", "structure": {"cell": {"a": 6.222, "c": 12.287}, "sites": [["Ca", "2c", "1/3", "2/3", 0.25], ["Ta", "2d", "1/3", "2/3", 0.75], ["Ta", "6g", 0.6414, 0, 0], ["O", "4f", "1/3", "2/3", 0.034], ["O", "6g", 0.2457, 0, 0], ["O", "12i", 0.0545, 0.4343, 0.6557]], "relaxed_in": "r²SCAN", "starting_structure": "a measured one from the Crystallography Open Database"}, "values": {"barrier_eV": 0.15, "path_crosses_the_crystal": "in the ab plane", "hops_calculated_in_DFT": [{"between": "O1 and the split form on O1/O2", "length_Å": 1.03, "saddle_above_the_lowest_form_eV": 0.07}, {"between": "the split form on O1/O2 and O2", "length_Å": 1.42, "saddle_above_the_lowest_form_eV": 0.15}], "energy_above_the_lowest_form_eV": {"O1": 0.0, "the split form on O1/O2": 0.07, "O2": 0.11, "O3": 0.12}, "neighbours_of_the_moving_ion": {"at_the_limiting_saddle": "2 Ta at 1.90 to 1.94 Å and 1 Ca at 2.83 Å", "nearest_other_atom_there": "O at 2.52 Å", "nearest_Ta_there_had_they_not_moved": "1.75 to 1.84 Å", "nearest_Ta_when_it_is_on_its_lattice_site": "3 at 2.04 Å"}, "by_the_learned_potential_alone": {"barrier_without_size_correction_eV": null, "energies_along_the_limiting_hop_without_size_correction_eV": [0.06, 0.07, 0.1, 0.12, 0.11, 0.08, 0.1], "limiting_hop_bows_by_Å": 0.0}}, "ground_state": {"method": "r²SCAN", "program": "dft", "energy_above_hull_meV_per_atom": 0, "magnetic_order": "none"}, "notes_on_the_results": {"notes": ["As the potential relaxes it in this supercell, without DFT, the vacancy is lowest at O1. It is 0.06 eV higher at O2; 0.06 eV higher when split, with one O between two empty sites, O1 and O2, that lie 2.43 Å apart (that O has 2 Ta at 1.87 to 1.96 Å and 5 O at 2.54 to 2.68 Å); and 0.15 eV higher at O3.", "The barrier isn't corrected for the strain between the defect and its periodic copies, which is often worth 0.1 eV. The potential's correction, from a cell of 288 atoms (16.3 Å), wasn't applied, since its energies, on structures that it relaxed and DFT didn't, shift there against each other by up to 0.36 eV, which is more than strain would explain, so the cell's size may matter more than usual.", "On the potential's vacancy and saddle, r²SCAN found forces of 0.15 eV/Å (rms). Relaxing them in r²SCAN moved atoms by up to 0.06 Å. That took 1 step for the vacancy and 1 step for the saddle.", "No barrier is given for all three directions, since the search in the learned potential failed to reach the saddle of a hop that may decide the barrier, and a second search, in PET-OMat, gave no sound path either.", "The potential's own barrier has no value, since the vacancy's forms shift against each other by 0.36 eV between supercells of 96 and 288 atoms. Taken as they stand, its energies give 0.12 eV in this supercell.", "The search follows a limited number of forms and hops, and can miss a lower path. Of 27 candidate hops, 23 were followed to a saddle, and 10 of those proved to be several hops in a row."]}, "run_times": {"this_property": ["The learned potential PET-MAD, relaxations and nudged elastic bands for a vacancy's hops (95 atoms, at least 23 paths, minima and saddles relaxed again with 287 atoms): 48 min on 16 vCPUs (Intel Xeon).", "The learned potential PET-MAD, finite-difference Hessian to precondition DFT's steps, 6 runs (95 atoms): 68 to 87 s each on 4 vCPUs (AMD EPYC), summing to 8.0 min.", "r²SCAN single point, 12 runs (95 atoms, 1 k-point, charged cell): 27 to 36 s each on 4 vCPUs (AMD EPYC), summing to 6.3 min.", "Together these used 14 vCPU-hours."]}}